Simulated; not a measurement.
{"formula": "KCeGeSe4", "space_group": "P2_1", "property": "electric field gradients and quadrupole couplings", "method": {"name": "r²SCAN+rVV10", "program": "dft", "known_error": "In our tests on 74 crystals, none a known magnet or with a U, 83 quadrupole couplings lay typically 10% from the measured ones, but small ones can be far off, and in four salts with nearly degenerate d orbitals Fe's Mössbauer splittings were mostly 1.6 to 3 times too large."}, "notes": ["The gradients are for atoms at rest. Vzz is the tensor's principal value of largest size. A coupling is the size of eQVzz/h, for the isotope's tabulated quadrupole moment Q (Stone, IAEA, INDC(NDS)-0833, 2021). A site's number counts its element's sites in the structure's order.", "Spin–orbit coupling is left out, which can move the gradients at and beside Ce. In our tests it moved some heavy elements' by next to nothing, and Bi's in Bi₂Se₃ by over half.", "The gradients are those of the magnetic state, whose order, uneven filling of the orbitals or slight distortion can give a site a gradient or an asymmetry that the structure's symmetry forbids. Where it makes a site's atoms differ, the largest is given. An NQR line leaves out the hyperfine field of that order, which would split it.", "The remaining notes are on the crystal's structure and ground state.", "r²SCAN leaves the 4f electron of trivalent Ce at the Fermi level, which can make an insulator a metal. A partly filled 4f shell has several states in r²SCAN, and a calculation can end in one that is up to 0.1 eV per atom above the lowest.", "r²SCAN+rVV10 can choose the wrong magnetic order, or give one to a crystal that really has none."], "caution": "The crystal's structure or ground state is in some doubt; see the notes after the results.", "values": {"sites": {"K": {"Vzz_1e21_V_per_m2": 0.87, "asymmetry": 0.25, "Vzz_axis": "at 50° to its shortest bond (to Se)", "isotope": "39K", "quadrupole_coupling_size_MHz": 1.27, "highest_NQR_line_MHz": 0.64}, "Ce": {"Vzz_1e21_V_per_m2": null}, "Ge": {"Vzz_1e21_V_per_m2": -2.08, "asymmetry": 0.67, "isotope": "73Ge", "quadrupole_coupling_size_MHz": 9.85, "highest_NQR_line_MHz": 1.58}, "Se1": {"Vzz_1e21_V_per_m2": 29.7, "asymmetry": 0.15}, "Se2": {"Vzz_1e21_V_per_m2": 35.2, "asymmetry": 0.11}, "Se3": {"Vzz_1e21_V_per_m2": 30.1, "asymmetry": 0.07}, "Se4": {"Vzz_1e21_V_per_m2": 31.2, "asymmetry": 0.05}}}, "structure": {"cell": {"a": 6.866, "b": 7.031, "c": 8.885, "beta": 107.93}, "sites": [["K", "2a", 0.2461, 0, 0.4381], ["Ce", "2a", 0.2659, 0.0106, 0.9431], ["Ge", "2a", 0.2838, 0.4752, 0.1841], ["Se", "2a", 0.0779, 0.4228, 0.9208], ["Se", "2a", 0.0865, 0.4723, 0.3549], ["Se", "2a", 0.4678, 0.732, 0.7656], ["Se", "2a", 0.4886, 0.75, 0.22]], "relaxed_in": "r²SCAN+rVV10", "starting_structure": "a calculated one from the Materials Project"}, "ground_state": {"method": "r²SCAN+rVV10", "program": "dft", "energy_above_hull_meV_per_atom": 0, "magnetic_order": "ferromagnetic", "kind_of_order_is_decided_in_this_method": false}, "notes_on_the_results": {"notes": ["In 10²¹ V/m², Vzz comes out as −5.56 (asymmetry 0.63) at Ce. That isn't given as a value, since the f shell may be partly filled, and this calculation can't be relied on for which of its orbitals are filled.", "The remaining notes are on the crystal's structure and ground state.", "The magnetic order is undecided, since the lowest states are too close to rank with confidence.", "Beside the open 4f shell of trivalent Ce, the gap in r²SCAN+rVV10 usually opens at the 4f levels, and one of this size was typically a third of HSE06's in our tests."]}, "run_times": {"this_property": ["r²SCAN+rVV10 single point with electric field gradients (14 atoms, 96 k-points, spin-polarised): 10 min on 16 vCPUs (AMD EPYC)."]}}